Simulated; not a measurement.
{"material": "amorphous Al₆₅Si₃₅ oxide", "family": "amorphous high-κ oxides", "design": {"base": "Al", "second": "Si", "second_percent": 35, "third": null, "third_percent": 0, "fourth": null, "fourth_percent": 0, "nitrogen": 0}, "nominal_atomic_percent": {"Al": 24.3, "O": 62.62, "Si": 13.08}, "method": "One cell of this glass, which learned potentials quenched from the melt and DFT then relaxed. One cell's values scatter about the glass's. Springs kept the hot anions from pairing. So fast a quench leaves more disorder than a real glass has, and the composition may really crystallise or unmix. VASP then calculated the cells in r²SCAN+rVV10 at one k-point, without spin. A cell counts as relaxed if no force is over 0.15 eV/Å. A learned potential proposes how the ions follow a strain or a field, and directions in which it slides are pinned. That can leave one cell's modulus a fifth too high. The moduli are Voigt's averages, an upper bound. Neighbours are counted within 1.32 times the cation's usual distance to its three nearest anions, and their means are over the cations. The mean bond length averages each kind of bond's median. The formation energy is from the elements' crystals and molecules, whose runs had their own cutoff and k-meshes, with no correction. The electrons' responses are plain r²SCAN's. The spectrum is of independent electrons on a finer mesh, with the empty bands raised by HSE06's shift. Tauc's line is fitted where α is 30,000 to 200,000 per cm, and no gap is given where it ends well below the cells' lowest transitions. The index is at 633 nm, from ε∞ in a finite field, with that spectrum's dispersion.", "check_against_measurements": {"summary": "Against measurements on dense films and bulk glasses of oxides and oxynitrides, this method's mean error, and its root-mean-square error in a change, were: density 1% low and 5% (45 cases); Young's modulus 18% low and 21% (29 cases); index 1% high and 3% (34 cases); dielectric constant κ 3% low and 37% (76 cases); Tauc gap 13% low and 23% (31 cases, and 1 with no value). Over amorphous materials of all sorts, they were 1% high and 2% for 50 bond lengths, and 1% high and 13% for 53 coordination numbers. No formation energy or thermal conductivity was compared.", "properties": {"density": {"bar": "met", "least_change_taken_as_resolved": "12%"}, "Young's modulus": {"bar": "missed, with an error in a change of 21% (23% among films), against a bar of 11% and 64% for predicting no change", "least_change_taken_as_resolved": "26%"}, "refractive index": {"bar": "missed, with an error in a change of 4.1% among films, against a bar of 3.5% and 19% for predicting no change", "least_change_taken_as_resolved": "7%"}, "dielectric constant κ": {"bar": "missed, with an error in a change of 37% (45% among films), against a bar of 15% and 90% for predicting no change", "least_change_taken_as_resolved": "57%"}, "Tauc gap": {"bar": "missed, with an error in a change of 23%, against a bar of 9% and 39% for predicting no change", "least_change_taken_as_resolved": "26%"}, "mean bond length": {"bar": "missed, with an error in a change of 2.7% among films, against a bar of 2% and 22% for predicting no change", "least_change_taken_as_resolved": "4%"}, "mean coordination number": {"bar": "missed, with an error in a change of 13% (15% among films), against a bar of 10% and 69% for predicting no change", "least_change_taken_as_resolved": "17%"}}}, "atoms_in_the_cell": {"Al": 24, "O": 62, "Si": 13}, "density_g_per_cm3": 2.858, "youngs_modulus_gpa": 112.947, "mean_coordination": 4.324, "mean_bond_length_angstrom": 1.754, "formation_energy_ev_per_atom": -3.095, "bulk_modulus_gpa": 64.158, "shear_modulus_gpa": 46.804, "failures": [], "structure_from_the_learned_potential": {"cubic_cell_side_angstrom": 10.53, "positions_angstrom": {"Al": [[5.944, 9.325, 0.607], [6.059, 6.83, 8.809], [3.529, 4.466, 9.496], [8.225, 5.969, 4.961], [1.68, 10.064, 10.185], [4.471, 1.349, 10.161], [2.326, 5.846, 2.097], [9.188, 9.498, 9.831], [5.717, 7.505, 6.286], [0.97, 7.066, 9.07], [9.039, 6.53, 10.108], [10.217, 1.682, 0.538], [8.749, 7.739, 7.27], [7.486, 1.23, 0.179], [5.547, 2.542, 2.274], [2.36, 2.709, 0.706], [7.023, 1.037, 4.775], [8.396, 3.02, 2.654], [5.019, 9.99, 8.273], [4.814, 3.524, 6.491], [8.937, 8.815, 3.965], [3.39, 5.834, 7.219], [8.902, 10.392, 6.657], [0.774, 3.366, 2.915]], "O": [[9.22, 6.886, 3.767], [1.974, 4.189, 1.769], [7.489, 7.005, 6.171], [4.043, 3.073, 0.105], [6.453, 3.288, 7.132], [7.633, 9.933, 0.153], [9.952, 9.093, 2.536], [2.587, 6.019, 3.755], [5.234, 6.191, 7.372], [8.618, 0.295, 4.39], [5.176, 9.138, 2.148], [9.951, 3.022, 10.028], [3.18, 10.52, 4.768], [7.323, 8.704, 3.458], [2.663, 1.008, 10.352], [7.041, 5.127, 4.084], [9.96, 1.216, 6.311], [5.932, 8.583, 7.748], [7.875, 6.78, 8.806], [5.757, 7.715, 10.397], [8.621, 6.419, 1.226], [10.403, 6.811, 7.5], [10.057, 7.971, 9.961], [3.202, 7.582, 6.813], [9.849, 4.514, 2.542], [5.076, 5.5, 9.911], [4.167, 1.568, 2.849], [1.709, 9.048, 1.039], [6.966, 2.222, 3.511], [5.896, 1.492, 0.817], [7.281, 0.829, 6.585], [5.338, 1.264, 8.406], [8.675, 1.74, 1.369], [9.533, 5.1, 5.671], [10.47, 0.16, 10.186], [8.809, 9.392, 8.114], [0.961, 2.027, 1.665], [5.148, 7.994, 4.736], [4.769, 2.062, 5.465], [7.772, 1.707, 9.054], [3.986, 4.805, 5.549], [0.734, 0.429, 4.159], [3.4, 6.615, 1.009], [0.016, 5.594, 9.855], [2.473, 6.03, 8.837], [1.367, 9.357, 6.2], [7.138, 3.936, 1.768], [1.76, 3.519, 4.366], [1.701, 5.45, 6.159], [5.667, 10.512, 4.348], [4.877, 4.086, 2.81], [0.681, 6.803, 2.025], [9.167, 8.843, 5.77], [5.875, 6.33, 1.978], [0.171, 4.122, 7.748], [9.791, 2.526, 3.788], [3.786, 4.041, 7.832], [1.87, 3.66, 9.76], [3.497, 10.124, 7.524], [1.724, 8.772, 8.798], [4.817, 10.069, 10.026], [1.735, 8.626, 3.647]], "Si": [[9.983, 1.209, 4.706], [4.951, 6.51, 0.678], [5.778, 8.944, 3.618], [6.225, 4.941, 2.72], [0.883, 8.517, 2.273], [6.763, 1.889, 7.821], [0.368, 4.063, 9.336], [9.675, 6.134, 2.382], [1.751, 9.835, 4.705], [2.49, 8.919, 7.293], [0.158, 5.345, 6.71], [4.289, 1.027, 4.334], [2.538, 4.847, 4.808]]}}, "structure_relaxed_by_dft": {"cubic_cell_side_angstrom": 10.522, "positions_angstrom": {"Al": [[5.933, 9.319, 0.607], [6.059, 6.825, 8.804], [3.527, 4.462, 9.493], [8.233, 5.966, 4.953], [1.682, 10.057, 10.171], [4.463, 1.349, 10.155], [2.312, 5.844, 2.095], [9.182, 9.48, 9.838], [5.731, 7.501, 6.282], [0.982, 7.061, 9.073], [9.035, 6.519, 10.098], [10.211, 1.667, 0.553], [8.751, 7.737, 7.261], [7.477, 1.224, 0.182], [5.537, 2.55, 2.264], [2.36, 2.706, 0.716], [7.027, 1.032, 4.764], [8.384, 3.019, 2.648], [5.02, 9.986, 8.261], [4.806, 3.516, 6.487], [8.93, 8.828, 3.958], [3.392, 5.834, 7.217], [8.903, 10.386, 6.668], [0.768, 3.363, 2.916]], "O": [[9.222, 6.89, 3.763], [1.965, 4.187, 1.771], [7.494, 6.994, 6.167], [4.044, 3.071, 0.115], [6.455, 3.295, 7.116], [7.623, 9.918, 0.153], [9.931, 9.095, 2.517], [2.549, 6.011, 3.759], [5.228, 6.196, 7.37], [8.615, 0.291, 4.368], [5.161, 9.132, 2.145], [9.945, 3.005, 10.034], [3.185, 10.489, 4.748], [7.316, 8.687, 3.456], [2.661, 1.009, 10.351], [7.054, 5.127, 4.068], [9.953, 1.219, 6.303], [5.937, 8.583, 7.738], [7.874, 6.778, 8.799], [5.745, 7.713, 10.381], [8.602, 6.415, 1.221], [10.401, 6.806, 7.5], [10.056, 7.959, 9.962], [3.181, 7.575, 6.807], [9.836, 4.512, 2.538], [5.076, 5.49, 9.907], [4.16, 1.576, 2.846], [1.714, 9.039, 1.031], [6.955, 2.223, 3.507], [5.889, 1.483, 0.821], [7.279, 0.83, 6.573], [5.334, 1.273, 8.397], [8.666, 1.731, 1.373], [9.539, 5.092, 5.656], [10.462, 0.153, 10.184], [8.813, 9.384, 8.12], [0.962, 2.02, 1.673], [5.142, 7.98, 4.736], [4.749, 2.056, 5.47], [7.765, 1.702, 9.049], [3.992, 4.8, 5.539], [0.74, 0.439, 4.148], [3.392, 6.61, 1.011], [0.021, 5.584, 9.855], [2.476, 6.026, 8.838], [1.355, 9.365, 6.198], [7.121, 3.93, 1.755], [1.758, 3.502, 4.366], [1.711, 5.427, 6.168], [5.665, 10.503, 4.342], [4.867, 4.097, 2.806], [0.674, 6.801, 2.011], [9.157, 8.844, 5.767], [5.874, 6.341, 1.976], [0.162, 4.115, 7.751], [9.78, 2.528, 3.777], [3.794, 4.043, 7.83], [1.875, 3.654, 9.758], [3.499, 10.123, 7.514], [1.722, 8.772, 8.794], [4.815, 10.064, 10.011], [1.711, 8.608, 3.647]], "Si": [[9.976, 1.21, 4.697], [4.944, 6.509, 0.676], [5.77, 8.933, 3.615], [6.221, 4.948, 2.712], [0.873, 8.514, 2.261], [6.762, 1.892, 7.809], [0.368, 4.05, 9.339], [9.662, 6.134, 2.375], [1.746, 9.825, 4.698], [2.484, 8.92, 7.285], [0.162, 5.338, 6.709], [4.285, 1.021, 4.331], [2.538, 4.833, 4.808]]}}, "run_times": ["melt and quench on the learned potential PET-MAD-S 1.6 (with VASP's single points, to correct its pressure), 6 runs (99 atoms): 2,760 to 6,524 s each on 4 vCPUs (AMD EPYC, Intel Xeon).", "r²SCAN+rVV10 relaxation in VASP, 6 runs (99 atoms): 201 to 383 s each on 16 vCPUs (AMD EPYC, Intel Xeon).", "r²SCAN response to a field in VASP, 4 runs (99 atoms): 445 to 1,262 s each on 16 vCPUs (AMD EPYC, Intel Xeon).", "r²SCAN+rVV10 force constants in VASP, 4 runs (99 atoms): 506 to 546 s each on 16 vCPUs (AMD EPYC).", "r²SCAN+rVV10 elastic constants in VASP, 6 runs (99 atoms): 587 to 885 s each on 16 vCPUs (AMD EPYC, Intel Xeon).", "HSE06 levels in VASP, 4 runs (99 atoms): 91 to 138 s each on 16 vCPUs (AMD EPYC, Intel Xeon).", "r²SCAN optical spectrum in VASP, 4 runs (99 atoms): 332 to 677 s each on 16 vCPUs (AMD EPYC)."]}